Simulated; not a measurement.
{"formula": "Sr2VN3", "space_group": "Cmce", "property": "refractive index and optical absorption", "method": {"name": "r²SCAN by independent particles, moved to HSE06's gap, without excitons, local fields, phonons or spin–orbit coupling", "program": "dft", "known_error": "In our tests on 54 crystals with direct gaps over 1.2 eV, it missed the refractive index measured below the gap by 3% on average, while Abbe numbers were about a quarter too high, and absorption near the edge was often only half the measured."}, "notes": ["The onsets share the error of HSE06's gap. In our tests on 150 semiconductors to which it gave 1 to 4 eV, HSE06 missed the measured gap by 0.3 eV on average, and was up to about 1 eV too narrow in ionic ones.", "The remaining notes are on the crystal's structure and ground state.", "The gap in r²SCAN is typically 20 to 30% too narrow, by our tests."], "structure": {"cell": {"a": 5.702, "b": 11.004, "c": 12.299}, "sites": [["Sr", "8f", 0, 0.0532, 0.1456], ["Sr", "8f", 0, 0.1391, 0.5775], ["V", "8f", 0, 0.2475, 0.3363], ["N", "8e", 0.25, 0.2872, 0.25], ["N", "8f", 0, 0.0893, 0.3664], ["N", "8f", 0, 0.1605, 0.9536]], "relaxed_in": "r²SCAN", "starting_structure": "a guess, made by putting other elements into another crystal's structure, and relaxing or resizing it with learned potentials"}, "values": {"refractive_index_at_long_wavelengths": 2.48, "electronic_permittivity": 6.15, "refractive_index_at_589_nm": 2.71, "refractive_index_at_589_nm_by_polarisation": {"along a": 2.76, "along b": 2.66, "along c": 2.71}, "birefringence_at_long_wavelengths": 0.057, "birefringence_at_589_nm": 0.094, "abbe_number": null, "onset_of_direct_absorption_at_1_per_μm_eV": 2.49, "onset_above_band_gap_eV": 0.01, "onset_of_direct_absorption_at_10_per_μm_eV": 3.15, "direct_absorption_at_589_nm_per_μm": 0, "efficiency_of_an_ideal_solar_cell_0.5_μm_thick_by_direct_absorption_percent": 12.6}, "ground_state": {"method": "r²SCAN", "program": "dft", "energy_above_hull_meV_per_atom": 0, "magnetic_order": "none"}, "notes_on_the_results": {"notes": ["Every transition is moved up by 0.65 eV, which makes the least direct gap 2.48 eV, as in HSE06. That is also its band gap.", "The transition across r²SCAN's least direct gap, at Γ, is allowed: its Kane energy 2|p|²/m is 1.38 eV, as a mean over polarisations (4.1 along a, 0.00 along b and 0.00 along c). That is summed over the 2 transitions within about 0.03 eV of the lowest.", "Some polarisation reaches 1 per μm at 2.48 eV, and at 3.00 eV all of them do, a spread of 0.53 eV. By axis, it is first reached at 2.48 eV along a, 3.00 eV along b and 3.00 eV along c.", "Up to 9 eV, the mean ε₂, smoothed, has peaks of 7.2 at 4.2 eV and 6.9 at 7.1 eV.", "The mean index rises by 0.3171 from 656 to 486 nm, for an Abbe number of 5.4, which doesn't count, since the crystal absorbs at or near those wavelengths.", "Sunlight (AM1.5G) offers 6.5 mA/cm² above the band gap of 2.48 eV, of which a film 500 nm thick on a mirror, with no reflection at its front, absorbs 6.3. With only the radiative loss of a perfect absorber with that gap, a film's efficiency would be 12.6%."]}, "run_times": {"this_property": ["HSE06 single point with band energies (24 atoms, 24 k-points, bands at 5 k-points): 49 s on 16 vCPUs (AMD EPYC).", "r²SCAN single point with independent-particle optics, 2 runs (24 atoms, 48 k-points): 36 s (1 k-point for the optics, 96 empty bands) and 13 min (139 empty bands) on 4 vCPUs (AMD EPYC).", "Together these used 67 vCPU-minutes."]}}